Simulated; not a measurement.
{"formula": "MnIn2TiO6", "space_group": "R3", "property": "piezoelectric response", "method": {"name": "r²SCAN+U (U = 1.7 eV on Mn and 1.4 eV on Ti), from the Berry phases and stresses of strained cells, the Born charges and the vibrations at Γ, at 0 K, with those charges from Berry phases, and with the electronic permittivity in HSE06, in its magnetic order", "program": "dft", "known_error": "In our tests of r²SCAN on three crystals like wurtzite, d₃₃ was 2 to 20% from the measured one, and a soft crystal's coefficients, or those whose electrons' and atoms' parts largely cancel, can be much further off; none of those tests was on a magnet."}, "notes": ["Perturbation theory here doesn't take r²SCAN with spin, so the electronic permittivity, on which k² and g rest in part, is HSE06's. In our tests HSE06's electronic permittivity was 5% below the measured one in MnO, and 7 to 25% below PBEsol+U's in four oxides.", "The coefficients are the independent ones of one domain, in Voigt's notation, with x along a and y in the plane of a and b. e is for a held strain, and d for a free crystal. Both change sign in the inverted crystal.", "The remaining notes are on the crystal's structure and ground state.", "In our tests on oxides of divalent Mn or Ni, the gap in r²SCAN with a U was mostly too narrow, by up to 1.8 eV.", "r²SCAN+U can choose the wrong magnetic order, or give one to a crystal that really has none."], "caution": "Some of these results are doubtful; see the notes after them.", "values": {"largest_longitudinal_e_C_per_m2": 1.53, "largest_longitudinal_d_pC_per_N": 9.5, "largest_shear_d_pC_per_N": 17.8, "size_of_hydrostatic_d_pC_per_N": 7.0, "largest_longitudinal_g_mV_m_per_N": 54.8, "largest_thickness_coupling_k2_percent": 5.9, "largest_shear_thickness_coupling_k2_percent": 8.2, "largest_clamped_film_e31f_C_per_m2": 1.17, "largest_harvesting_figure_GPa": 8.5, "e_C_per_m2": {"e11": -0.51, "e14": 0.39, "e15": -0.7, "e22": -0.22, "e31": -0.75, "e33": -1.52}, "d_pC_per_N": {"d11": -4.4, "d14": 9.4, "d15": -13.4, "d22": -3.2, "d31": 0.0, "d33": -6.9}, "elastic_constants_GPa": {"C11": 292, "C12": 154, "C13": 107, "C33": 220, "C44": 57.3, "C14": 14.7, "C15": 3.3}}, "structure": {"cell": {"a": 5.357, "c": 14.28}, "sites": [["Mn", "3a", 0, 0, 0], ["In", "3a", 0, 0, 0.2196], ["In", "3a", 0, 0, 0.7201], ["Ti", "3a", 0, 0, 0.5086], ["O", "9b", 0.0075, 0.7182, 0.6071], ["O", "9b", 0.0333, 0.3328, 0.1141]], "relaxed_in": "r²SCAN+U (U = 1.7 eV on Mn and 1.4 eV on Ti)", "starting_structure": "a calculated one from the Alexandria database"}, "ground_state": {"method": "r²SCAN+U", "program": "dft", "energy_above_hull_meV_per_atom": 54, "magnetic_order": "ferromagnetic", "kind_of_order_is_decided_in_this_method": false}, "notes_on_the_results": {"notes": ["The longitudinal e is largest in size along c, at −1.53 C/m². Of that, −0.10 comes from the electrons with the atoms held, and −1.43 from the atoms' shifts, to which the vibration at 223 cm⁻¹ (58% O and 35% In, by kinetic energy) gives −1.78.", "A plate's most nearly longitudinal thickness vibration has a coupling k² of up to 5.9%, with the plate's normal along (x, y, z) = (−0.30, −0.30, 0.90). Along it, the static permittivity with the cell held is 18.8, and the stiffness against stretching is 221 GPa. A shear thickness vibration's k² is up to 8.2%, with the normal along (x, y, z) = (0.30, 0.96, 0.00). Its motion is along (x, y, z) = (−0.41, 0.18, 0.89), with an e of 0.83 C/m² in size and a stiffness at zero field of 51.6 GPa. The static permittivity along that normal is 17.0.", "In a film that its substrate holds in the plane, the transverse coefficient e₃₁,f, which is the charge on its faces for a stretch in the plane, is up to 1.17 C/m² in size, with the film's normal along (x, y, z) = (−0.69, −0.69, 0.19). With that normal, e₃₁,f is +1.17 C/m² for a stretch along (x, y, z) = (0.69, −0.57, 0.45), against +0.16 for one across that. Of the +1.17, +0.19 comes from the electrons with the atoms held, and +0.98 from the atoms' shifts. The harvesting figure e₃₁,f²/ε is up to 8.5 GPa, with the normal along (x, y, z) = (−0.70, −0.70, 0.17), where the film's relative permittivity is 18.1.", "In size, the largest longitudinal d is 9.5 pC/N, along (x, y, z) = (−0.26, 0.80, 0.55). The largest voltage coefficient g of a plate with electrodes on its faces, which is d over the free crystal's permittivity, both along its normal, is 54.8 mV m/N, along (x, y, z) = (−0.26, 0.81, 0.53). The largest shear coefficient of any cut is 17.8 pC/N in size, with the field along (x, y, z) = (0.92, 0.36, 0.17), and the shear in a plane that contains the field. The hydrostatic coefficient, which is the polarisation that an equal pressure on all sides gives, is 7.0 pC/N in size. For a field along the polar axis, in whichever sense gives the larger result, the least of the three principal strain coefficients is 0.0 pC/N. That is no further from zero than its error of 0.8 pC/N, so its sign isn't settled.", "For comparison, the crystal was relaxed again and calculated wholly in PBEsol, with a U of 3.9 eV on Mn. Its volume there is 0.3% smaller. Its gap on the k-mesh is then 1.39 eV. That gives a largest longitudinal e of 1.63 C/m² and d of 11.4 pC/N. That relaxation, and any run in PBEsol with phonons or Berry phases, count in this record's times, but not in its values.", "The remaining notes are on the crystal's structure and ground state.", "The magnetic order is undecided, since the lowest states are too close to rank with confidence.", "The gap depends on the order: in r²SCAN+U and on the same k-points, another state, with opposed spins and no net moment, has a gap that is 0.29 eV wider."]}, "run_times": {"this_property": ["r²SCAN+U finite-difference Γ-point phonons with their ground state (10 atoms, 5×5×5 k-mesh, spin-polarised): 2.5 min on 16 vCPUs (Intel Xeon).", "r²SCAN+U single point with Berry-phase polarisation, 2 runs (10 atoms, 6×6×6 k-mesh, spin-polarised): 14 to 28 s each on 4 vCPUs.", "r²SCAN+U single point with Berry-phase polarisation, 24 runs (10 atoms, 6×6×6 k-mesh, spin-polarised): 10 to 49 s each on 16 vCPUs, summing to 8.1 min.", "HSE06 single point (10 atoms, 50 k-points, spin-polarised): 25 s on 16 vCPUs (Intel Xeon).", "HSE06 DFPT permittivity and Born charges with their ground state (10 atoms, 50 k-points, further k-points of its own for the field's response, spin-polarised): 3.1 min on 16 vCPUs (Intel Xeon).", "PBEsol+U single point, 2 runs (10 atoms, spin-polarised): 7 s (98 k-points) and 16 s (7×7×7 k-mesh) on 4 vCPUs (Intel Xeon).", "PBEsol+U relaxation (10 atoms, 98 k-points, spin-polarised, 5 steps): 11 s on 4 vCPUs (Intel Xeon).", "PBEsol+U single point with band energies (10 atoms, 7×7×7 k-mesh, bands at 92 k-points, spin-polarised): 12 s on 16 vCPUs (AMD EPYC).", "PBEsol+U single point with band energies, 2 runs (10 atoms, 7×7×7 k-mesh, spin-polarised): 19 s (bands at 7 k-points) and 21 s (bands at 17 k-points) on 4 vCPUs (Intel Xeon).", "PBEsol+U DFPT Γ-point phonons, permittivity and Born charges with their ground state (10 atoms, 5×5×5 k-mesh, further k-points of its own for the field's response, spin-polarised): 62 s on 16 vCPUs (Intel Xeon).", "PBEsol+U single point with Berry-phase polarisation, 5 runs (10 atoms, 6×6×6 k-mesh, spin-polarised): 14 to 42 s each on 4 vCPUs (Intel Xeon), summing to 2.9 min.", "Together these used 4.4 vCPU-hours."]}}